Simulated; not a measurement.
{"formula": "Cu6NbVSe8", "space_group": "P-42m", "property": "effective masses", "method": {"name": "r²SCAN without spin–orbit coupling or phonons, as the bare bands' conductivity masses, averaged over each edge's carriers at 300 K", "program": "The DFT code and BoltzTraP2 26.3.1"}, "notes": ["A carrier's mass is the harmonic mean over directions.", "The distance to the next band is the least at one k-point, among the states within 0.1 eV of the edge.", "The calculated cell is nearly 8 copies of a smaller one. That folds the bands, so the next band can be the same one, brought from another wavevector.", "The remaining notes are on the crystal's structure and ground state.", "r²SCAN puts Cu's and Ag's filled d levels too high, so such a compound's gap is typically 0.6 to 1.1 eV too narrow, and can close."], "caution": "Some of these results are doubtful; see the notes after them.", "values": {"electron_mass_mₑ": 2.4, "electron_masses_by_direction_mₑ": {"in the ab plane": 1.8, "along c": 7.3}, "electron_density_of_states_mass_mₑ": 2.2, "effective_density_of_conduction_states_at_300_K_per_cm3": 8.4e+19, "distance_to_the_next_conduction_band_eV": 0.07, "hole_mass_mₑ": 0.8, "hole_masses_by_direction_mₑ": {"in the ab plane": 0.63, "along c": 1.7}, "hole_density_of_states_mass_mₑ": 1.3, "effective_density_of_valence_states_at_300_K_per_cm3": 3.9e+19, "distance_to_the_next_valence_band_eV": 0.0}, "structure": {"cell": {"a": 5.624, "c": 11.238}, "sites": [["Cu", "2e", 0.5, 0, 0], ["Cu", "2f", 0.5, 0, 0.5], ["Cu", "2g", 0, 0, 0.2523], ["Nb", "1a", 0, 0, 0], ["V", "1c", 0, 0, 0.5], ["Se", "4n", 0.2414, 0.2414, 0.38], ["Se", "4n", 0.2509, 0.2509, 0.8738]], "relaxed_in": "r²SCAN", "starting_structure": "a calculated one from the Materials Project"}, "ground_state": {"method": "r²SCAN", "program": "dft", "energy_above_hull_meV_per_atom": 0, "magnetic_order": "none"}, "notes_on_the_results": {"notes": ["The gap of these bands, 1.06 eV, is well under HSE06's with spin–orbit coupling, 1.80, so their edges may be other states than the real ones, or have other shapes."], "on_the_method": {"known_error": "These bands' gap is far from HSE06's, which our tests don't cover, and a light band's mass can then be off by a factor of two or more."}}, "run_times": {"this_property": ["r²SCAN single point with band energies (16 atoms, 32 k-points, bands at 26 k-points): 29 s on 4 vCPUs (AMD EPYC).", "r²SCAN single point with band energies, 5 runs (16 atoms, 32 k-points): from 16 s (bands at 38 k-points) to 70 s (bands at 320 k-points) on 16 vCPUs (AMD EPYC), summing to 4.0 min.", "BoltzTraP2, band interpolation and Boltzmann transport (16 atoms, 7 bands, 363 irreducible k-points): 8 s on 4 vCPUs (Intel Xeon).", "Together these used 66 vCPU-minutes."]}}